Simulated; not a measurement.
{"formula": "La3Mg3IrPt2", "space_group": "P-62m", "property": "orbital make-up of the electronic states", "method": {"name": "r²SCAN, with Löwdin's projections of the states", "program": "our DFT code", "known_error": "In our tests on 61 crystals, our DFT code and VASP agreed within 0.05 eV on a centre and 1 point on a share nine times in ten, but another choice of orbitals often changes a share by 10 to 60% of itself, and typically moves a centre by 0.1 eV, or by 0.3 for an early metal's d and 0.7 for a metal's p."}, "notes": ["Our DFT code projects the states on free atoms' orbitals, made orthogonal by Löwdin's method, and our own script averages over energy, so counts and shares are approximate.", "A shell's centre is the mean energy of the middle 80% of its filled states, over all its element's atoms, and its marks are the means around their 10% and 90% points. Its count includes its share of the bonds, so a formally empty shell has one too.", "Energies are from the Fermi level, and states are counted down to −12 eV, or −17 for La 5d. A shell may have gaps between its marks, so its centre is a mean and needn't be a level. Weight in a distant band can pull a mark far out, and the centre too.", "Densities of states are of both spins, and are converged to about 5%, except beside narrow peaks and in dips. Those at the Fermi level are averaged over about 0.1 eV, so beside a steep edge they take in its tail.", "The rest of the states lies in shells that aren't named, such as most elements' outer s, or in no orbital, as between the atoms. Most metals' empty p shells aren't projected on, so their neighbours' counts and shares take in part of that weight.", "The d shell of La is wide enough to take in part of the neighbours' states, so its weight in the filled states and at the Fermi level can be too high.", "The f shell of La is empty in the free atom, so its count is mixed in from other states, and its weight in the filled states and at the Fermi level depends much on the projection.", "These states are calculated without spin–orbit coupling, which would split Ir 5d and Pt 5d."], "structure": {"cell": {"a": 7.57, "c": 4.222}, "sites": [["La", "3f", 0.4094, 0, 0], ["Mg", "3g", 0.7671, 0, 0.5], ["Ir", "1a", 0, 0, 0], ["Pt", "2d", "1/3", "2/3", 0.5]], "relaxed_in": "r²SCAN", "starting_structure": "a calculated one from the Open Quantum Materials Database"}, "values": {"filled_shells": {"La 5d": {"electrons_per_atom": 2.4, "centre_eV": -2.47, "lower_mark_eV": -4.5, "upper_mark_eV": -0.3}, "La 4f": {"electrons_per_atom": 0.2, "centre_eV": -2.17, "lower_mark_eV": -3.8, "upper_mark_eV": -0.2}, "Ir 5d": {"electrons_per_atom": 8.5, "centre_eV": -2.33, "lower_mark_eV": -3.1, "upper_mark_eV": -1.3}, "Pt 5d": {"electrons_per_atom": 9.0, "centre_eV": -3.47, "lower_mark_eV": -4.1, "upper_mark_eV": -2.8}}, "states_at_the_fermi_level_per_eV_per_atom": 0.65, "mean_states_per_eV_per_atom_in_ranges_from_the_fermi_level": {"−1.5 to 0 eV": 0.5, "−0.3 to 0 eV": 0.53, "0 to 0.3 eV": 0.79, "0 to 1.5 eV": 0.74}, "shares_at_the_fermi_level_percent": {"La 5d": 54, "La 4f": 6, "Ir 5d": 6, "Pt 5d": 5, "the rest": 30}, "states_at_the_fermi_level_per_eV_per_atom_of_its_element": {"La 5d": 1.05, "La 4f": 0.12, "Ir 5d": 0.35, "Pt 5d": 0.13}}, "ground_state": {"method": "r²SCAN", "program": "our DFT code", "energy_above_hull_meV_per_atom": 9, "magnetic_order": "none"}, "notes_on_the_results": {"notes": ["Within 1.5 eV of the Fermi level the density of states, per eV and atom and averaged over about 0.1 eV, is highest (0.95) at +1.10 eV. It stays above half of that from −0.23 to +1.28 eV. Within 1.5 eV of the Fermi level it is lowest (0.32) at +1.35 eV."]}, "run_times": {"this_property": ["Our DFT code, r²SCAN single point with density of states (9 atoms, 324 k-points, 1,600-point k-mesh for the density of states): 26 s on 16 vCPUs (AMD EPYC)."]}}